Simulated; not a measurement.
{"formula": "Hf3Fe8Sn", "space_group": "R3m", "property": "magnetic moments under pressure", "method": {"name": "r²SCAN, from cells of slightly less and more volume with the shape and atoms relaxed, at 0 K", "program": "dft", "known_error": "In our tests of r²SCAN on three strongly magnetic metals, the net moment's fall with pressure was within 12% of the measured one in two of them, but three times too small in YFe₂, and in 29 crystals whose d ln m/d ln V was 1 or more, another meta-GGA found no magnetic order in half, and typically differed by a factor of two in the rest."}, "notes": ["The values leave out spin–orbit coupling.", "The remaining notes are on the crystal's structure and ground state.", "r²SCAN can give a metal moments that are too large, or that the real one lacks, and can choose the wrong order."], "structure": {"cell": {"a": 4.968, "c": 24.328}, "sites": [["Hf", "3a", 0, 0, 0], ["Hf", "3a", 0, 0, 0.1257], ["Hf", "3a", 0, 0, 0.502], ["Fe", "3a", 0, 0, 0.3132], ["Fe", "3a", 0, 0, 0.813], ["Fe", "9b", 0.166, 0.834, 0.3971], ["Fe", "9b", 0.1676, 0.8324, 0.8956], ["Sn", "3a", 0, 0, 0.6268]], "relaxed_in": "r²SCAN", "starting_structure": "a calculated one from the Alexandria database"}, "values": {"log_moment_slope_with_log_volume": 1.01, "hydrostatic_bulk_modulus_GPa": 154}, "ground_state": {"method": "r²SCAN", "program": "dft", "energy_above_hull_meV_per_atom": 0, "magnetic_order": "ferrimagnetic"}, "notes_on_the_results": {"notes": ["With 2% less and more volume (steps of 0.02 in ln V), and the shape and atoms relaxed, in the same magnetic order, the pressure changes by +3.20 and −2.95 GPa, which is a bulk modulus of 154 GPa. Each 1% of volume changes a by 0.33% and c by 0.34%.", "The integral of the spin density's size, which is 2.02 μB per atom, changes by −2.07% when squeezed and by +1.97% when stretched, so d ln m/d ln V is 1.01. The net moment changes by −0.152 and +0.137 μB per formula unit."]}, "run_times": {"this_property": ["r²SCAN relaxation in a fixed cell, 5 runs (12 atoms, 500 k-points, spin-polarised): from 17 s (1 step) to 65 s (4 steps) on 16 vCPUs, summing to 3.2 min."]}}